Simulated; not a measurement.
{"material": "amorphous Nb₀.₇Zr₀.₃O₂.₃₅ on InGaAs₂", "family": "amorphous insulators on silicon, germanium and other cubic channels", "design": {"channel": "InGaAs2", "host": "Nb", "guest": "Zr", "share": 0.3, "nitrogen": 0}, "what": "one periodic stack of amorphous Nb₀.₇Zr₀.₃O₂.₃₅ and InGaAs₂(001), with two interfaces", "formula": "Ga24In24Nb28Zr12As40O106", "method": "A stack is periodic, with two abrupt interfaces on InGaAs₂(001), and has no native oxide, interlayer, hydrogen or fixed charge. Both of the channel's faces end in Ga and In. The insulator has just enough extra anions to take the electrons of the faces' cut bonds. The channel is an unstrained, ordered cell of eight atoms, and not a random alloy. The insulator was melted and quenched between the faces by the learned potential PET-MAD, with every mass set to 25 u, under restraints that keep the channel whole, its back bonds free of anions, the anions apart and the film unpolarised. Then r²SCAN relaxed it for up to about eight steps at one k-point, with the channel's inner planes held, and lined up the two sides by the potentials at their atoms. The insulator's edges are medians over 6 cells of the glass alone, which PET-MAD quenched and r²SCAN relaxed. They are from PBE0 with 1/ε∞ of exact exchange, in one snapshot of PET-MAD's zero-point and 300 K vibrations. The channel's edges are HSE06's at r²SCAN's lattice, with the valence edge raised as spin–orbit coupling raises r²SCAN's. The code is our DFT code, but for the channel's lattice and spin–orbit shift and the glass's ε∞, which are VASP's.", "check_against_measurements": {"summary": "This method failed its check, against internal photoemission from one group on 12 channels and photoemission from seven groups on silicon. Between channels, a change in the insulator's conduction edge over the channel's valence edge was 0.68 eV off (root mean square), where 0.5 was allowed and predicting no change gives 0.70. A change of insulator was 0.69 eV off for electrons, against 0.64, and 0.87 for holes, against 0.92. Without silica, both were about twice as far off as predicting no change. Against internal photoemission, the conduction edges of insulators other than silica lay 0.5 eV too low on silicon, on average, and 0.5 eV too high on germanium. Barriers for holes were 0.7 eV too high on average, and Al₂O₃'s and HfO₂'s on silicon 0.9 to 2.3 eV too high. Nine of the alloy channels weren't compared, SiGe among them. The channel's gap, which the barrier for electrons subtracts, is unchecked, as are the density, the permittivity and the bonds.", "properties": {}}, "caveats": ["The potential feels no long-range field, and it sets where the ions near the interface end up, and so the interface's dipole. Melting eight pairs again in r²SCAN moved their mean barriers by up to 0.7 eV, and the standard errors leave that out.", "A stack has a gap if r²SCAN gives it over 0.3 eV at its one k-point. The others are averaged in, and the mean is unsound if they are the majority.", "By our own rule, a cell is partly crystallised if its cations' strongest Bragg peak is over half a perfect crystal's. Glassy ones have 0.15 to 0.4 of it, and some lie between.", "The hybrid's gaps of these glasses can miss those of real films by about 2 eV either way. Silica's is 9.9 eV against a measured 8.9 (Afanas'ev and Stesmans, 2000)."], "this_stack": {"electron_barrier_ev": 1.734, "hole_barrier_ev": 3.06, "r2scan_gap_at_one_k_point_ev": 1.488}, "mean_of_all_stacks": {"electron_barrier_ev": 1.512, "hole_barrier_ev": 3.283, "percent_with_a_gap": 100.0}, "partly_crystallised": false, "strongest_bragg_peak_of_the_cations": 0.229, "mean_atom_of_the_channel_faces": {"bonds_to_insulator_anions": 2.0, "bonds_to_insulator_cations": 0.188, "bonds_along_the_face": 0.0, "share_with_under_four_bonds": 0.062}, "largest_force_left_ev_angstrom": 0.116, "quench_ps": 14.1, "structure_from_learned_potential": {"lattice_angstrom": [[11.782, 0.0, 0.0], [0.0, 11.782, 0.0], [0.0, 0.0, 35.143]], "sites_fractional": [["Ga", 0.9751, 0.9998, 0.4194], ["In", 0.3028, 0.2835, 0.4192], ["Ga", 0.9758, 0.4639, 0.4064], ["In", 0.2708, 0.8138, 0.4324], ["Ga", 0.516, 0.991, 0.4104], ["In", 0.7558, 0.2952, 0.4254], ["Ga", 0.4747, 0.5142, 0.4165], ["In", 0.7594, 0.7659, 0.415], ["As", 0.1297, 0.3655, 0.3765], ["As", 0.3928, 0.1266, 0.3762], ["As", 0.1145, 0.8831, 0.3826], ["As", 0.3677, 0.6509, 0.3777], ["As", 0.6083, 0.3868, 0.3785], ["As", 0.8747, 0.143, 0.3812], ["As", 0.6262, 0.8718, 0.3682], ["As", 0.8884, 0.6282, 0.3767], ["Ga", 0.0007, 0.2477, 0.3361], ["In", 0.2497, 0.0019, 0.3364], ["Ga", 0.0072, 0.7533, 0.3362], ["In", 0.2547, 0.5085, 0.336], ["Ga", 0.5064, 0.2537, 0.3352], ["In", 0.7606, 0.0125, 0.3343], ["Ga", 0.4951, 0.7456, 0.3338], ["In", 0.7473, 0.5, 0.3353], ["As", 0.1151, 0.125, 0.2933], ["As", 0.385, 0.375, 0.2933], ["As", 0.1151, 0.625, 0.2933], ["As", 0.385, 0.875, 0.2933], ["As", 0.6151, 0.125, 0.2933], ["As", 0.885, 0.375, 0.2933], ["As", 0.6151, 0.625, 0.2933], ["As", 0.885, 0.875, 0.2933], ["Ga", 0.0, 0.0, 0.2514], ["In", 0.25, 0.25, 0.2514], ["Ga", 0.0, 0.5, 0.2514], ["In", 0.25, 0.75, 0.2514], ["Ga", 0.5, 0.0, 0.2514], ["In", 0.75, 0.25, 0.2514], ["Ga", 0.5, 0.5, 0.2514], ["In", 0.75, 0.75, 0.2514], ["As", 0.1151, 0.375, 0.2095], ["As", 0.385, 0.125, 0.2095], ["As", 0.1151, 0.875, 0.2095], ["As", 0.385, 0.625, 0.2095], ["As", 0.6151, 0.375, 0.2095], ["As", 0.885, 0.125, 0.2095], ["As", 0.6151, 0.875, 0.2095], ["As", 0.885, 0.625, 0.2095], ["Ga", 0.0, 0.25, 0.1676], ["In", 0.25, 0.0, 0.1676], ["Ga", 0.0, 0.75, 0.1676], ["In", 0.25, 0.5, 0.1676], ["Ga", 0.5, 0.25, 0.1676], ["In", 0.75, 0.0, 0.1676], ["Ga", 0.5, 0.75, 0.1676], ["In", 0.75, 0.5, 0.1676], ["As", 0.1151, 0.125, 0.1257], ["As", 0.385, 0.375, 0.1257], ["As", 0.1151, 0.625, 0.1257], ["As", 0.385, 0.875, 0.1257], ["As", 0.6151, 0.125, 0.1257], ["As", 0.885, 0.375, 0.1257], ["As", 0.6151, 0.625, 0.1257], ["As", 0.885, 0.875, 0.1257], ["Ga", 0.9993, 0.0055, 0.0848], ["In", 0.2493, 0.2488, 0.0837], ["Ga", 0.0046, 0.5024, 0.084], ["In", 0.247, 0.7509, 0.0841], ["Ga", 0.5009, 0.0006, 0.0852], ["In", 0.7507, 0.2496, 0.0849], ["Ga", 0.5008, 0.5055, 0.0846], ["In", 0.7495, 0.7491, 0.0824], ["As", 0.1249, 0.3844, 0.042], ["As", 0.386, 0.121, 0.0429], ["As", 0.1256, 0.8946, 0.044], ["As", 0.3862, 0.6288, 0.0438], ["As", 0.6286, 0.3867, 0.0437], ["As", 0.89, 0.1346, 0.0417], ["As", 0.6073, 0.8756, 0.0424], ["As", 0.897, 0.6303, 0.0411], ["Ga", 0.0069, 0.2662, 0.0013], ["In", 0.2848, 0.9739, 0.9972], ["Ga", 0.0019, 0.782, 0.0051], ["In", 0.2864, 0.4817, 0.0008], ["Ga", 0.4946, 0.2668, 0.0101], ["In", 0.7522, 0.9999, 0.0067], ["Ga", 0.4819, 0.7596, 0.9984], ["In", 0.7912, 0.4767, 0.0011], ["O", 0.2495, 0.0334, 0.9435], ["O", 0.5512, 0.2119, 0.9636], ["O", 0.9146, 0.3654, 0.9745], ["Nb", 0.1415, 0.6555, 0.7535], ["Nb", 0.6424, 0.1267, 0.4938], ["O", 0.6738, 0.1925, 0.5485], ["O", 0.74, 0.0933, 0.8601], ["O", 0.6622, 0.9584, 0.5187], ["O", 0.1022, 0.5163, 0.6318], ["Zr", 0.2624, 0.2391, 0.689], ["O", 0.8661, 0.9087, 0.6269], ["O", 0.8859, 0.4013, 0.44], ["O", 0.6167, 0.9676, 0.588], ["O", 0.1142, 0.3805, 0.9182], ["O", 0.053, 0.2088, 0.8802], ["O", 0.057, 0.3245, 0.5869], ["O", 0.0371, 0.7679, 0.632], ["Nb", 0.2719, 0.9489, 0.7879], ["Nb", 0.718, 0.3892, 0.7565], ["O", 0.4508, 0.8682, 0.4365], ["Zr", 0.6663, 0.3818, 0.8627], ["Zr", 0.8651, 0.7214, 0.6435], ["O", 0.7962, 0.0795, 0.4839], ["O", 0.2349, 0.2189, 0.6286], ["O", 0.3005, 0.8826, 0.8386], ["O", 0.4233, 0.3086, 0.6781], ["Nb", 0.6897, 0.9558, 0.635], ["O", 0.564, 0.4419, 0.9211], ["O", 0.6041, 0.3246, 0.6194], ["Nb", 0.1196, 0.1609, 0.8341], ["Zr", 0.371, 0.8412, 0.6327], ["Zr", 0.1766, 0.1901, 0.9218], ["O", 0.7947, 0.8479, 0.844], ["O", 0.914, 0.9486, 0.8961], ["O", 0.2026, 0.5796, 0.8713], ["Zr", 0.9212, 0.4375, 0.9191], ["O", 0.5547, 0.7642, 0.7066], ["O", 0.8017, 0.3531, 0.8936], ["O", 0.7412, 0.5399, 0.7531], ["O", 0.2119, 0.0748, 0.8756], ["O", 0.8375, 0.341, 0.5888], ["O", 0.1947, 0.317, 0.8362], ["O", 0.1991, 0.5889, 0.7985], ["Zr", 0.3056, 0.9481, 0.8964], ["O", 0.2503, 0.1885, 0.4651], ["Nb", 0.1345, 0.4293, 0.8679], ["O", 0.9868, 0.451, 0.8601], ["Zr", 0.5196, 0.9461, 0.7128], ["O", 0.811, 0.9938, 0.7916], ["O", 0.1785, 0.1308, 0.542], ["O", 0.7208, 0.3531, 0.8086], ["O", 0.5158, 0.1183, 0.7262], ["Nb", 0.9815, 0.2246, 0.7385], ["O", 0.2498, 0.095, 0.8058], ["O", 0.7425, 0.7573, 0.9187], ["Nb", 0.2011, 0.9317, 0.6976], ["Zr", 0.8077, 0.9446, 0.732], ["O", 0.7485, 0.6285, 0.6796], ["O", 0.4866, 0.078, 0.5212], ["O", 0.0092, 0.0409, 0.8306], ["Zr", 0.8503, 0.6635, 0.7283], ["O", 0.0371, 0.975, 0.6821], ["O", 0.6188, 0.7004, 0.8059], ["O", 0.3833, 0.8492, 0.9727], ["O", 0.013, 0.5936, 0.9196], ["O", 0.5797, 0.6639, 0.975], ["O", 0.3307, 0.2717, 0.9153], ["O", 0.0471, 0.216, 0.7857], ["O", 0.9193, 0.3835, 0.6616], ["Nb", 0.2516, 0.7109, 0.8358], ["Nb", 0.4997, 0.7465, 0.4711], ["O", 0.8785, 0.579, 0.6111], ["O", 0.098, 0.2609, 0.7044], ["O", 0.3189, 0.2584, 0.7454], ["O", 0.3902, 0.9186, 0.5818], ["O", 0.5254, 0.9405, 0.6528], ["Nb", 0.5461, 0.6107, 0.845], ["O", 0.5517, 0.3526, 0.7576], ["O", 0.5549, 0.6118, 0.4492], ["O", 0.246, 0.9423, 0.4768], ["Nb", 0.9536, 0.4376, 0.6179], ["O", 0.2592, 0.7039, 0.6427], ["O", 0.4849, 0.7159, 0.6287], ["O", 0.4029, 0.9412, 0.7617], ["O", 0.6804, 0.3394, 0.7012], ["O", 0.2234, 0.7783, 0.892], ["O", 0.7499, 0.1128, 0.6247], ["O", 0.5841, 0.9352, 0.8277], ["Nb", 0.5938, 0.6819, 0.666], ["O", 0.1997, 0.9228, 0.6383], ["O", 0.5141, 0.6713, 0.8922], ["O", 0.096, 0.1858, 0.9701], ["Nb", 0.134, 0.1918, 0.5901], ["Zr", 0.5631, 0.0843, 0.8545], ["Nb", 0.7212, 0.2396, 0.5944], ["Nb", 0.0289, 0.934, 0.6329], ["O", 0.5851, 0.068, 0.4482], ["O", 0.247, 0.5734, 0.9528], ["O", 0.8681, 0.3342, 0.7454], ["O", 0.1833, 0.5642, 0.711], ["O", 0.9693, 0.636, 0.6844], ["O", 0.7912, 0.5322, 0.9452], ["O", 0.6968, 0.7871, 0.6354], ["O", 0.7205, 0.9929, 0.948], ["O", 0.0415, 0.0615, 0.4628], ["Nb", 0.794, 0.9132, 0.4899], ["O", 0.6424, 0.9188, 0.7537], ["O", 0.6655, 0.2706, 0.4749], ["O", 0.5054, 0.7993, 0.522], ["O", 0.3492, 0.7052, 0.4714], ["O", 0.1916, 0.7903, 0.7889], ["O", 0.1499, 0.7764, 0.7116], ["Nb", 0.6881, 0.8425, 0.8023], ["O", 0.8586, 0.8173, 0.6979], ["O", 0.3546, 0.8768, 0.6911], ["O", 0.5393, 0.5256, 0.6712], ["O", 0.6894, 0.5566, 0.8682], ["O", 0.6834, 0.7957, 0.4674], ["O", 0.0345, 0.0749, 0.6043], ["Nb", 0.1502, 0.6649, 0.9269], ["Nb", 0.463, 0.222, 0.7612], ["Nb", 0.1769, 0.0752, 0.4888], ["O", 0.3819, 0.418, 0.4404], ["O", 0.8108, 0.7877, 0.766], ["Nb", 0.4815, 0.3065, 0.9283], ["O", 0.0977, 0.7641, 0.9641], ["O", 0.5616, 0.248, 0.8832], ["O", 0.4057, 0.367, 0.9812], ["O", 0.514, 0.4611, 0.8388], ["Nb", 0.8204, 0.8839, 0.9323], ["O", 0.272, 0.0804, 0.6929], ["Nb", 0.5626, 0.3713, 0.6689], ["Zr", 0.6438, 0.6129, 0.9272], ["O", 0.4917, 0.1636, 0.81], ["O", 0.6965, 0.9897, 0.6893], ["Nb", 0.1313, 0.6387, 0.6632], ["O", 0.8842, 0.865, 0.9825], ["Nb", 0.5116, 0.9453, 0.5474], ["O", 0.4553, 0.0142, 0.8902], ["O", 0.3946, 0.6759, 0.8265], ["O", 0.9927, 0.6307, 0.7612], ["Nb", 0.8565, 0.9993, 0.8432], ["O", 0.8707, 0.8955, 0.4379], ["O", 0.1619, 0.9726, 0.7482], ["O", 0.904, 0.0929, 0.7283], ["O", 0.8914, 0.8652, 0.523]]}, "structure_after_r2scan": {"lattice_angstrom": [[11.782, 0.0, 0.0], [0.0, 11.782, 0.0], [0.0, 0.0, 35.143]], "sites_fractional": [["Ga", 0.9687, 0.9912, 0.419], ["In", 0.2978, 0.2774, 0.4191], ["Ga", 0.9718, 0.4592, 0.4066], ["In", 0.2671, 0.8049, 0.4307], ["Ga", 0.5104, 0.9817, 0.4083], ["In", 0.7521, 0.2847, 0.4266], ["Ga", 0.4724, 0.5067, 0.4146], ["In", 0.7539, 0.7564, 0.4146], ["As", 0.1261, 0.3612, 0.3768], ["As", 0.3898, 0.1228, 0.3756], ["As", 0.1099, 0.8774, 0.3819], ["As", 0.3648, 0.6469, 0.3767], ["As", 0.6074, 0.3788, 0.3785], ["As", 0.8734, 0.1392, 0.3815], ["As", 0.6251, 0.8653, 0.3674], ["As", 0.888, 0.6246, 0.3766], ["Ga", 0.9979, 0.2452, 0.336], ["In", 0.2462, 0.9988, 0.3366], ["Ga", 0.0045, 0.7512, 0.3356], ["In", 0.2505, 0.504, 0.3359], ["Ga", 0.5039, 0.2507, 0.3349], ["In", 0.7583, 0.0101, 0.3347], ["Ga", 0.4922, 0.7425, 0.3333], ["In", 0.7448, 0.4966, 0.3357], ["As", 0.1151, 0.125, 0.2933], ["As", 0.385, 0.375, 0.2933], ["As", 0.1151, 0.625, 0.2933], ["As", 0.385, 0.875, 0.2933], ["As", 0.6151, 0.125, 0.2933], ["As", 0.885, 0.375, 0.2933], ["As", 0.6151, 0.625, 0.2933], ["As", 0.885, 0.875, 0.2933], ["Ga", 0.0, 0.0, 0.2514], ["In", 0.25, 0.25, 0.2514], ["Ga", 0.0, 0.5, 0.2514], ["In", 0.25, 0.75, 0.2514], ["Ga", 0.5, 0.0, 0.2514], ["In", 0.75, 0.25, 0.2514], ["Ga", 0.5, 0.5, 0.2514], ["In", 0.75, 0.75, 0.2514], ["As", 0.1151, 0.375, 0.2095], ["As", 0.385, 0.125, 0.2095], ["As", 0.1151, 0.875, 0.2095], ["As", 0.385, 0.625, 0.2095], ["As", 0.6151, 0.375, 0.2095], ["As", 0.885, 0.125, 0.2095], ["As", 0.6151, 0.875, 0.2095], ["As", 0.885, 0.625, 0.2095], ["Ga", 0.0, 0.25, 0.1676], ["In", 0.25, 0.0, 0.1676], ["Ga", 0.0, 0.75, 0.1676], ["In", 0.25, 0.5, 0.1676], ["Ga", 0.5, 0.25, 0.1676], ["In", 0.75, 0.0, 0.1676], ["Ga", 0.5, 0.75, 0.1676], ["In", 0.75, 0.5, 0.1676], ["As", 0.1151, 0.125, 0.1257], ["As", 0.385, 0.375, 0.1257], ["As", 0.1151, 0.625, 0.1257], ["As", 0.385, 0.875, 0.1257], ["As", 0.6151, 0.125, 0.1257], ["As", 0.885, 0.375, 0.1257], ["As", 0.6151, 0.625, 0.1257], ["As", 0.885, 0.875, 0.1257], ["Ga", 0.9991, 0.0038, 0.0846], ["In", 0.2487, 0.2479, 0.0836], ["Ga", 0.0037, 0.5008, 0.0842], ["In", 0.2463, 0.7507, 0.084], ["Ga", 0.5008, 0.9985, 0.0847], ["In", 0.75, 0.2492, 0.0845], ["Ga", 0.5007, 0.5032, 0.0844], ["In", 0.7489, 0.7482, 0.0825], ["As", 0.1193, 0.3791, 0.0416], ["As", 0.3788, 0.1128, 0.0424], ["As", 0.1202, 0.8885, 0.0429], ["As", 0.3801, 0.6214, 0.0437], ["As", 0.6221, 0.3801, 0.0422], ["As", 0.8858, 0.1281, 0.0411], ["As", 0.603, 0.8683, 0.0414], ["As", 0.8912, 0.6225, 0.0408], ["Ga", 0.0007, 0.2591, 0.0011], ["In", 0.2775, 0.9658, 0.9955], ["Ga", 0.9955, 0.7712, 0.0052], ["In", 0.2816, 0.4723, 0.0003], ["Ga", 0.4876, 0.2566, 0.0096], ["In", 0.7494, 0.9913, 0.0061], ["Ga", 0.4741, 0.7498, 0.9983], ["In", 0.7843, 0.4697, 0.0002], ["O", 0.2269, 0.0123, 0.9415], ["O", 0.538, 0.1932, 0.9635], ["O", 0.9047, 0.3544, 0.9738], ["Nb", 0.1166, 0.628, 0.7513], ["Nb", 0.6293, 0.1148, 0.4925], ["O", 0.6496, 0.1717, 0.5486], ["O", 0.7183, 0.0577, 0.859], ["O", 0.6497, 0.9486, 0.5175], ["O", 0.0772, 0.4943, 0.6288], ["Zr", 0.2307, 0.2133, 0.6889], ["O", 0.8421, 0.8833, 0.6237], ["O", 0.8788, 0.3966, 0.439], ["O", 0.5969, 0.9508, 0.5864], ["O", 0.0896, 0.3552, 0.9122], ["O", 0.0236, 0.1693, 0.8807], ["O", 0.0303, 0.3009, 0.5845], ["O", 0.012, 0.7417, 0.6293], ["Nb", 0.2409, 0.9244, 0.7851], ["Nb", 0.6872, 0.3616, 0.7557], ["O", 0.4462, 0.8589, 0.4346], ["Zr", 0.6433, 0.3587, 0.8626], ["Zr", 0.8396, 0.6963, 0.6406], ["O", 0.7858, 0.0719, 0.4828], ["O", 0.2038, 0.1973, 0.6287], ["O", 0.2714, 0.86, 0.8363], ["O", 0.3892, 0.2876, 0.6782], ["Nb", 0.6664, 0.9315, 0.6332], ["O", 0.5464, 0.4193, 0.9188], ["O", 0.5729, 0.2947, 0.619], ["Nb", 0.0876, 0.1304, 0.834], ["Zr", 0.3464, 0.8191, 0.6287], ["Zr", 0.1584, 0.1712, 0.9201], ["O", 0.7693, 0.8134, 0.8403], ["O", 0.8923, 0.9129, 0.8933], ["O", 0.1757, 0.5613, 0.8696], ["Zr", 0.8988, 0.4163, 0.9175], ["O", 0.5273, 0.738, 0.7035], ["O", 0.7788, 0.3277, 0.8931], ["O", 0.7138, 0.5111, 0.7503], ["O", 0.1975, 0.0579, 0.8732], ["O", 0.8092, 0.318, 0.5881], ["O", 0.1569, 0.2903, 0.8346], ["O", 0.171, 0.5636, 0.7971], ["Zr", 0.2813, 0.9257, 0.8944], ["O", 0.243, 0.1786, 0.4638], ["Nb", 0.1042, 0.4123, 0.8631], ["O", 0.9552, 0.434, 0.8576], ["Zr", 0.4912, 0.92, 0.71], ["O", 0.7825, 0.9643, 0.7894], ["O", 0.1663, 0.1155, 0.5409], ["O", 0.6938, 0.3294, 0.808], ["O", 0.4892, 0.092, 0.7237], ["Nb", 0.9494, 0.1926, 0.7387], ["O", 0.216, 0.0693, 0.803], ["O", 0.7197, 0.7397, 0.9195], ["Nb", 0.1739, 0.905, 0.6945], ["Zr", 0.7787, 0.9146, 0.7301], ["O", 0.7214, 0.6022, 0.6762], ["O", 0.4683, 0.0602, 0.5172], ["O", 0.9871, 0.0023, 0.8286], ["Zr", 0.8234, 0.6351, 0.7252], ["O", 0.0127, 0.9478, 0.6781], ["O", 0.5874, 0.6709, 0.8028], ["O", 0.3746, 0.8381, 0.9726], ["O", 0.9951, 0.5693, 0.9192], ["O", 0.5626, 0.6459, 0.9741], ["O", 0.3134, 0.2497, 0.9156], ["O", 0.007, 0.1865, 0.787], ["O", 0.8963, 0.3613, 0.6594], ["Nb", 0.2255, 0.6891, 0.8343], ["Nb", 0.4962, 0.7353, 0.4683], ["O", 0.8535, 0.5554, 0.6079], ["O", 0.067, 0.2314, 0.7057], ["O", 0.2906, 0.226, 0.745], ["O", 0.3734, 0.8996, 0.5783], ["O", 0.5001, 0.9163, 0.6498], ["Nb", 0.5218, 0.5846, 0.844], ["O", 0.5221, 0.3204, 0.7584], ["O", 0.5571, 0.6039, 0.446], ["O", 0.241, 0.9303, 0.475], ["Nb", 0.9285, 0.4144, 0.6153], ["O", 0.2342, 0.679, 0.6397], ["O", 0.4602, 0.6934, 0.6251], ["O", 0.371, 0.9189, 0.7582], ["O", 0.6439, 0.3159, 0.7002], ["O", 0.2016, 0.7567, 0.8909], ["O", 0.7282, 0.089, 0.625], ["O", 0.5595, 0.906, 0.827], ["Nb", 0.5673, 0.6577, 0.6626], ["O", 0.1754, 0.8967, 0.6343], ["O", 0.4912, 0.6481, 0.8912], ["O", 0.0895, 0.1771, 0.9702], ["Nb", 0.1102, 0.1701, 0.5882], ["Zr", 0.5411, 0.0569, 0.8542], ["Nb", 0.6953, 0.2155, 0.5948], ["Nb", 0.0051, 0.9084, 0.6286], ["O", 0.5779, 0.0607, 0.4459], ["O", 0.2307, 0.5487, 0.9504], ["O", 0.8324, 0.2993, 0.7434], ["O", 0.1564, 0.5372, 0.7088], ["O", 0.9428, 0.6103, 0.6815], ["O", 0.7701, 0.5116, 0.9431], ["O", 0.6718, 0.7621, 0.6321], ["O", 0.7108, 0.979, 0.9476], ["O", 0.0352, 0.0507, 0.4627], ["Nb", 0.7848, 0.9069, 0.4894], ["O", 0.6113, 0.8909, 0.752], ["O", 0.6577, 0.2596, 0.4753], ["O", 0.4973, 0.7841, 0.5201], ["O", 0.3467, 0.6911, 0.468], ["O", 0.1665, 0.7642, 0.7862], ["O", 0.1249, 0.7487, 0.7087], ["Nb", 0.6576, 0.8132, 0.7998], ["O", 0.8308, 0.7899, 0.6951], ["O", 0.3284, 0.8512, 0.6872], ["O", 0.51, 0.5025, 0.6673], ["O", 0.6666, 0.5348, 0.866], ["O", 0.6761, 0.7881, 0.4665], ["O", 0.0114, 0.0503, 0.6007], ["Nb", 0.1321, 0.6415, 0.926], ["Nb", 0.4348, 0.1894, 0.7605], ["Nb", 0.1722, 0.0636, 0.4875], ["O", 0.3797, 0.4114, 0.4392], ["O", 0.7795, 0.758, 0.7627], ["Nb", 0.4647, 0.2842, 0.9281], ["O", 0.0853, 0.741, 0.9638], ["O", 0.5413, 0.2219, 0.8824], ["O", 0.3973, 0.3543, 0.9802], ["O", 0.4878, 0.4358, 0.8385], ["Nb", 0.8038, 0.8629, 0.933], ["O", 0.2439, 0.0538, 0.6908], ["Nb", 0.5284, 0.3475, 0.6674], ["Zr", 0.622, 0.5942, 0.9259], ["O", 0.4661, 0.1291, 0.809], ["O", 0.668, 0.9629, 0.6878], ["Nb", 0.107, 0.6149, 0.6607], ["O", 0.8752, 0.8511, 0.9824], ["Nb", 0.4952, 0.9296, 0.5442], ["O", 0.4343, 0.9852, 0.8896], ["O", 0.3674, 0.6506, 0.8262], ["O", 0.9668, 0.6057, 0.7582], ["Nb", 0.8324, 0.9629, 0.8408], ["O", 0.8624, 0.8884, 0.4372], ["O", 0.1319, 0.9445, 0.7449], ["O", 0.8785, 0.0598, 0.7264], ["O", 0.8813, 0.8592, 0.5228]]}, "definitions": "The barrier for holes is the channel's valence edge less the insulator's, and that for electrons is the insulator's conduction edge less the channel's. By our own rule, the glass's valence edge passes over one filled level for every 20 anions, which in oxides usually puts it 0.2 to 0.7 eV under the highest, and with nitrogen can put it further. Its conduction edge passes over up to as many empty levels that are spread over fewer than ten atoms.", "run_times": ["r²SCAN and HSE06 on the channel's crystal in our DFT code (8 atoms): 279 s on 16 vCPUs (AMD EPYC).", "melt, quench and vibrations of the glass with PET-MAD, 6 runs (97 atoms): 950 to 1,126 s each on 4 vCPUs (Intel Xeon).", "r²SCAN relaxation of the glass in our DFT code, 6 runs (97 atoms): 210 to 1,498 s each on 16 vCPUs (AMD EPYC, Intel Xeon).", "levels of the glass in our DFT code, once with HSE06 and twice with dielectric-dependent PBE0, 6 runs (97 atoms): 181 to 534 s each on 16 vCPUs (AMD EPYC, Intel Xeon).", "melt and quench of the insulator on the channel with PET-MAD, 10 runs (234 atoms): 508 to 1,313 s each on 16 vCPUs (AMD EPYC, Intel Xeon).", "r²SCAN relaxation of the stack in our DFT code, 10 runs (234 atoms): 307 to 776 s each on 16 vCPUs (AMD EPYC, Intel Xeon)."]}